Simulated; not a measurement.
{"material": "amorphous Mg₀.₉P₀.₁O₁.₁₅ on GaN", "family": "amorphous insulators on GaN and silicon carbide", "design": {"channel": "GaN", "host": "Mg", "guest": "P", "share": 0.1, "nitrogen": 0}, "what": "one periodic stack of amorphous Mg₀.₉P₀.₁O₁.₁₅ and GaN(0001), with two interfaces", "formula": "Ga120Mg56H18N120O80P6", "method": "Quenched from the melt with the learned potential PET-MAD, and partly relaxed in r²SCAN with the channel's inner planes held. The barriers use this stack's line-up, HSE06 edges for the channel, and dielectric-dependent PBE0 edges for the vibrating glass. The channel is two mirrored halves, whose backs are capped with hydrogen and face each other across a gap.", "check_against_measurements": {"summary": "Barriers for holes were compared with 18 photoemission values from three groups, mostly of simple oxides on GaN. A change of insulator within one group's values was 0.63 eV off, against 1.03 eV for predicting no change, but among the metal oxides alone it was hardly better than predicting no change. Barriers for electrons failed the same check (1.6 eV off, no better than no change), and oxynitrides, the interface's own dipole and the other properties are unchecked.", "properties": {"barrier for holes": {"bar": "missed, with an error in a change of 0.63 eV, where 0.5 was allowed and predicting no change gives 1.03", "least_change_taken_as_resolved": "0.65 eV"}}, "failed": {"barrier for electrons": "an error in a change of 1.63 eV, against a bar of 0.50 and 1.60 for predicting no change"}}, "known_limit": "Against 12 measured cases on GaN and SiC, ten of this method's conduction edges were within about 0.8 eV, as often high as low. MgO's was about 3 eV too low, and that of an oxide of Al and Ti 1.5 eV too high. So a change in the barrier for electrons between insulators was no better than predicting none.", "caveats": ["By our own rule, a cell is partly crystallised if its cations' strongest Bragg peak is over half a perfect crystal's. Glassy ones have 0.15 to 0.4 of it, and some lie between.", "The hybrid's gaps of these glasses can miss those of real films by about 2 eV either way. Silica's is 9.9 eV against a measured 8.9 (Afanas'ev and Stesmans, 2000), and MgO's barriers on GaN are 2.3 eV for holes and 0.1 for electrons, against a measured 1.2 and 2.8 (Supardan and colleagues, 2019)."], "why_null": "On GaN, this method put the conduction edge about 3 eV too low for MgO, and 1.5 eV too high for an oxide of Al and Ti, so it gives no barrier for electrons for insulators like those.", "against_photoemission": "This very pair wasn't compared. In the check's MgO on GaN, the insulator's conduction edge over the channel's valence edge is 2.91 eV below one group's measured value, and the barrier for holes is 1.12 eV above one group's measured value. This design may miss by another amount.", "quench_ps": 14.1, "partly_crystallised": false, "strongest_bragg_peak_of_the_cations": 0.395, "barriers_ev": {"electrons": null, "holes": 2.237}, "r2scan_gap_at_one_k_point_ev": 2.395, "largest_force_left_ev_angstrom": 0.079, "structure_from_learned_potential": {"lattice_angstrom": [[9.567, 5.524, 0.0], [-9.567, 5.524, 0.0], [0.0, 0.0, 46.351]], "sites_fractional": [["Ga", 0.995, 0.4973, 0.6046], ["Ga", 0.1671, 0.8368, 0.6054], ["Ga", 0.9988, 0.9971, 0.6056], ["Ga", 0.1648, 0.3296, 0.6046], ["Ga", 0.3328, 0.6678, 0.5965], ["Ga", 0.336, 0.1666, 0.6052], ["Ga", 0.4983, 0.5002, 0.606], ["Ga", 0.6656, 0.8351, 0.6062], ["Ga", 0.4996, 0.0017, 0.6078], ["Ga", 0.6675, 0.3368, 0.6081], ["Ga", 0.8295, 0.6671, 0.6061], ["Ga", 0.8355, 0.169, 0.6054], ["N", 0.1644, 0.667, 0.5915], ["N", 0.3346, 0.9989, 0.5915], ["N", 0.1671, 0.1648, 0.5913], ["N", 0.3318, 0.4995, 0.5909], ["N", 0.4996, 0.836, 0.5913], ["N", 0.5015, 0.3359, 0.5919], ["N", 0.6637, 0.6675, 0.5919], ["N", 0.8322, 0.9996, 0.5916], ["N", 0.6655, 0.168, 0.5928], ["N", 0.8312, 0.5012, 0.5916], ["N", 0.9985, 0.8302, 0.5913], ["N", 0.0015, 0.3352, 0.5907], ["Ga", 0.164, 0.6668, 0.5484], ["Ga", 0.334, 0.0, 0.5496], ["Ga", 0.1667, 0.1657, 0.5494], ["Ga", 0.3334, 0.4977, 0.5482], ["Ga", 0.5029, 0.8367, 0.5486], ["Ga", 0.5008, 0.3335, 0.5499], ["Ga", 0.6666, 0.6669, 0.5497], ["Ga", 0.8337, 0.0002, 0.5497], ["Ga", 0.6665, 0.1675, 0.5504], ["Ga", 0.8319, 0.4998, 0.5497], ["Ga", 0.9994, 0.8329, 0.5495], ["Ga", 0.9999, 0.3332, 0.5491], ["N", 0.0, 0.5, 0.5355], ["N", 0.1667, 0.8333, 0.5355], ["N", 0.0, 0.0, 0.5355], ["N", 0.1667, 0.3333, 0.5355], ["N", 0.3333, 0.6667, 0.5355], ["N", 0.3333, 0.1667, 0.5355], ["N", 0.5, 0.5, 0.5355], ["N", 0.6667, 0.8333, 0.5355], ["N", 0.5, 0.0, 0.5355], ["N", 0.6667, 0.3333, 0.5355], ["N", 0.8333, 0.6667, 0.5355], ["N", 0.8333, 0.1667, 0.5355], ["Ga", 0.0, 0.5, 0.4933], ["Ga", 0.1667, 0.8333, 0.4933], ["Ga", 0.0, 0.0, 0.4933], ["Ga", 0.1667, 0.3333, 0.4933], ["Ga", 0.3333, 0.6667, 0.4933], ["Ga", 0.3333, 0.1667, 0.4933], ["Ga", 0.5, 0.5, 0.4933], ["Ga", 0.6667, 0.8333, 0.4933], ["Ga", 0.5, 0.0, 0.4933], ["Ga", 0.6667, 0.3333, 0.4933], ["Ga", 0.8333, 0.6667, 0.4933], ["Ga", 0.8333, 0.1667, 0.4933], ["N", 0.1667, 0.6667, 0.4795], ["N", 0.3333, 1.0, 0.4795], ["N", 0.1667, 0.1667, 0.4795], ["N", 0.3333, 0.5, 0.4795], ["N", 0.5, 0.8333, 0.4795], ["N", 0.5, 0.3333, 0.4795], ["N", 0.6667, 0.6667, 0.4795], ["N", 0.8333, 1.0, 0.4795], ["N", 0.6667, 0.1667, 0.4795], ["N", 0.8333, 0.5, 0.4795], ["N", 0.0, 0.8333, 0.4795], ["N", 1.0, 0.3333, 0.4795], ["Ga", 0.1667, 0.6667, 0.4372], ["Ga", 0.3333, 1.0, 0.4372], ["Ga", 0.1667, 0.1667, 0.4372], ["Ga", 0.3333, 0.5, 0.4372], ["Ga", 0.5, 0.8333, 0.4372], ["Ga", 0.5, 0.3333, 0.4372], ["Ga", 0.6667, 0.6667, 0.4372], ["Ga", 0.8333, 1.0, 0.4372], ["Ga", 0.6667, 0.1667, 0.4372], ["Ga", 0.8333, 0.5, 0.4372], ["Ga", 0.0, 0.8333, 0.4372], ["Ga", 1.0, 0.3333, 0.4372], ["N", 0.0, 0.5, 0.4234], ["N", 0.1667, 0.8333, 0.4234], ["N", 0.0, 0.0, 0.4234], ["N", 0.1667, 0.3333, 0.4234], ["N", 0.3333, 0.6667, 0.4234], ["N", 0.3333, 0.1667, 0.4234], ["N", 0.5, 0.5, 0.4234], ["N", 0.6667, 0.8333, 0.4234], ["N", 0.5, 0.0, 0.4234], ["N", 0.6667, 0.3333, 0.4234], ["N", 0.8333, 0.6667, 0.4234], ["N", 0.8333, 0.1667, 0.4234], ["Ga", 0.0, 0.5, 0.3812], ["Ga", 0.1667, 0.8333, 0.3812], ["Ga", 0.0, 0.0, 0.3812], ["Ga", 0.1667, 0.3333, 0.3812], ["Ga", 0.3333, 0.6667, 0.3812], ["Ga", 0.3333, 0.1667, 0.3812], ["Ga", 0.5, 0.5, 0.3812], ["Ga", 0.6667, 0.8333, 0.3812], ["Ga", 0.5, 0.0, 0.3812], ["Ga", 0.6667, 0.3333, 0.3812], ["Ga", 0.8333, 0.6667, 0.3812], ["Ga", 0.8333, 0.1667, 0.3812], ["N", 0.1667, 0.6667, 0.3674], ["N", 0.3333, 1.0, 0.3674], ["N", 0.1667, 0.1667, 0.3674], ["N", 0.3333, 0.5, 0.3674], ["N", 0.5, 0.8333, 0.3674], ["N", 0.5, 0.3333, 0.3674], ["N", 0.6667, 0.6667, 0.3674], ["N", 0.8333, 1.0, 0.3674], ["N", 0.6667, 0.1667, 0.3674], ["N", 0.8333, 0.5, 0.3674], ["N", 0.0, 0.8333, 0.3674], ["N", 1.0, 0.3333, 0.3674], ["H", 0.3333, 1.0, 0.3454], ["H", 0.1667, 0.1667, 0.3454], ["H", 0.3333, 0.5, 0.3454], ["H", 0.5, 0.8333, 0.3454], ["H", 0.6667, 0.6667, 0.3454], ["H", 0.6667, 0.1667, 0.3454], ["H", 0.8333, 0.5, 0.3454], ["H", 0.0, 0.8333, 0.3454], ["H", 1.0, 0.3333, 0.3454], ["Ga", 0.9963, 0.4964, 0.0008], ["Ga", 0.1694, 0.833, 0.9986], ["Ga", 0.0034, 0.0007, 0.9998], ["Ga", 0.1648, 0.3299, 0.0014], ["Ga", 0.3306, 0.6636, 0.0002], ["Ga", 0.3325, 0.1683, 0.0004], ["Ga", 0.5001, 0.5017, 0.9993], ["Ga", 0.6685, 0.8315, 0.9995], ["Ga", 0.5007, 0.9999, 0.9994], ["Ga", 0.6655, 0.3348, 0.0004], ["Ga", 0.8362, 0.6661, 0.0009], ["Ga", 0.831, 0.1627, 0.9986], ["N", 0.165, 0.6654, 0.0136], ["N", 0.3344, 1.0, 0.0131], ["N", 0.1664, 0.165, 0.0149], ["N", 0.3328, 0.4991, 0.014], ["N", 0.5004, 0.8322, 0.0129], ["N", 0.4991, 0.335, 0.0139], ["N", 0.6679, 0.6663, 0.0137], ["N", 0.8338, 0.9985, 0.0132], ["N", 0.6663, 0.1661, 0.0131], ["N", 0.832, 0.4986, 0.0148], ["N", 0.0037, 0.8337, 0.0136], ["N", 0.996, 0.329, 0.0139], ["Ga", 0.1665, 0.6668, 0.0558], ["Ga", 0.3334, 0.9998, 0.0556], ["Ga", 0.1667, 0.1663, 0.0564], ["Ga", 0.3337, 0.5, 0.056], ["Ga", 0.5003, 0.8333, 0.0556], ["Ga", 0.5, 0.3338, 0.0559], ["Ga", 0.6667, 0.6665, 0.0559], ["Ga", 0.8336, 0.0001, 0.0556], ["Ga", 0.6669, 0.1666, 0.0556], ["Ga", 0.8332, 0.4998, 0.0564], ["Ga", 0.001, 0.8337, 0.0558], ["Ga", 0.9991, 0.3324, 0.056], ["N", 0.0, 0.5, 0.0698], ["N", 0.1667, 0.8333, 0.0698], ["N", 0.0, 0.0, 0.0698], ["N", 0.1667, 0.3333, 0.0698], ["N", 0.3333, 0.6667, 0.0698], ["N", 0.3333, 0.1667, 0.0698], ["N", 0.5, 0.5, 0.0698], ["N", 0.6667, 0.8333, 0.0698], ["N", 0.5, 0.0, 0.0698], ["N", 0.6667, 0.3333, 0.0698], ["N", 0.8333, 0.6667, 0.0698], ["N", 0.8333, 0.1667, 0.0698], ["Ga", 0.0, 0.5, 0.1121], ["Ga", 0.1667, 0.8333, 0.1121], ["Ga", 0.0, 0.0, 0.1121], ["Ga", 0.1667, 0.3333, 0.1121], ["Ga", 0.3333, 0.6667, 0.1121], ["Ga", 0.3333, 0.1667, 0.1121], ["Ga", 0.5, 0.5, 0.1121], ["Ga", 0.6667, 0.8333, 0.1121], ["Ga", 0.5, 0.0, 0.1121], ["Ga", 0.6667, 0.3333, 0.1121], ["Ga", 0.8333, 0.6667, 0.1121], ["Ga", 0.8333, 0.1667, 0.1121], ["N", 0.1667, 0.6667, 0.1259], ["N", 0.3333, 1.0, 0.1259], ["N", 0.1667, 0.1667, 0.1259], ["N", 0.3333, 0.5, 0.1259], ["N", 0.5, 0.8333, 0.1259], ["N", 0.5, 0.3333, 0.1259], ["N", 0.6667, 0.6667, 0.1259], ["N", 0.8333, 1.0, 0.1259], ["N", 0.6667, 0.1667, 0.1259], ["N", 0.8333, 0.5, 0.1259], ["N", 0.0, 0.8333, 0.1259], ["N", 1.0, 0.3333, 0.1259], ["Ga", 0.1667, 0.6667, 0.1681], ["Ga", 0.3333, 1.0, 0.1681], ["Ga", 0.1667, 0.1667, 0.1681], ["Ga", 0.3333, 0.5, 0.1681], ["Ga", 0.5, 0.8333, 0.1681], ["Ga", 0.5, 0.3333, 0.1681], ["Ga", 0.6667, 0.6667, 0.1681], ["Ga", 0.8333, 1.0, 0.1681], ["Ga", 0.6667, 0.1667, 0.1681], ["Ga", 0.8333, 0.5, 0.1681], ["Ga", 0.0, 0.8333, 0.1681], ["Ga", 1.0, 0.3333, 0.1681], ["N", 0.0, 0.5, 0.1819], ["N", 0.1667, 0.8333, 0.1819], ["N", 0.0, 0.0, 0.1819], ["N", 0.1667, 0.3333, 0.1819], ["N", 0.3333, 0.6667, 0.1819], ["N", 0.3333, 0.1667, 0.1819], ["N", 0.5, 0.5, 0.1819], ["N", 0.6667, 0.8333, 0.1819], ["N", 0.5, 0.0, 0.1819], ["N", 0.6667, 0.3333, 0.1819], ["N", 0.8333, 0.6667, 0.1819], ["N", 0.8333, 0.1667, 0.1819], ["Ga", 0.0, 0.5, 0.2241], ["Ga", 0.1667, 0.8333, 0.2241], ["Ga", 0.0, 0.0, 0.2241], ["Ga", 0.1667, 0.3333, 0.2241], ["Ga", 0.3333, 0.6667, 0.2241], ["Ga", 0.3333, 0.1667, 0.2241], ["Ga", 0.5, 0.5, 0.2241], ["Ga", 0.6667, 0.8333, 0.2241], ["Ga", 0.5, 0.0, 0.2241], ["Ga", 0.6667, 0.3333, 0.2241], ["Ga", 0.8333, 0.6667, 0.2241], ["Ga", 0.8333, 0.1667, 0.2241], ["N", 0.1667, 0.6667, 0.2379], ["N", 0.3333, 1.0, 0.2379], ["N", 0.1667, 0.1667, 0.2379], ["N", 0.3333, 0.5, 0.2379], ["N", 0.5, 0.8333, 0.2379], ["N", 0.5, 0.3333, 0.2379], ["N", 0.6667, 0.6667, 0.2379], ["N", 0.8333, 1.0, 0.2379], ["N", 0.6667, 0.1667, 0.2379], ["N", 0.8333, 0.5, 0.2379], ["N", 0.0, 0.8333, 0.2379], ["N", 1.0, 0.3333, 0.2379], ["H", 0.3333, 1.0, 0.2599], ["H", 0.1667, 0.1667, 0.2599], ["H", 0.3333, 0.5, 0.2599], ["H", 0.5, 0.8333, 0.2599], ["H", 0.6667, 0.6667, 0.2599], ["H", 0.6667, 0.1667, 0.2599], ["H", 0.8333, 0.5, 0.2599], ["H", 0.0, 0.8333, 0.2599], ["H", 1.0, 0.3333, 0.2599], ["P", 0.2908, 0.9805, 0.8312], ["Mg", 0.4962, 0.6678, 0.6666], ["O", 0.9509, 0.04, 0.85], ["O", 0.6476, 0.8345, 0.6456], ["Mg", 0.1705, 0.1747, 0.9392], ["O", 0.5516, 0.392, 0.8008], ["Mg", 0.9906, 0.997, 0.8908], ["Mg", 0.3161, 0.9537, 0.737], ["Mg", 0.5182, 0.1767, 0.6694], ["O", 0.8119, 0.5544, 0.7063], ["O", 0.5179, 0.5983, 0.8009], ["O", 0.5013, 0.1794, 0.914], ["O", 0.823, 0.6673, 0.6462], ["O", 0.4902, 0.8547, 0.794], ["Mg", 0.682, 0.1498, 0.7304], ["P", 0.9478, 0.6886, 0.7155], ["Mg", 0.1711, 0.5754, 0.7133], ["O", 0.1804, 0.836, 0.9577], ["O", 0.0061, 0.1662, 0.9096], ["Mg", 0.345, 0.0219, 0.9422], ["Mg", 0.8402, 0.9853, 0.9401], ["O", 0.1723, 0.855, 0.8162], ["O", 0.7856, 0.1363, 0.8501], ["O", 0.9669, 0.7051, 0.7481], ["Mg", 0.6064, 0.0261, 0.8199], ["Mg", 0.9948, 0.4826, 0.8913], ["Mg", 0.6607, 0.1806, 0.9411], ["Mg", 0.1734, 0.3614, 0.8887], ["Mg", 0.8139, 0.3361, 0.7756], ["O", 0.8226, 0.153, 0.9578], ["O", 0.8036, 0.8749, 0.7475], ["Mg", 0.034, 0.9378, 0.8287], ["Mg", 0.3273, 0.856, 0.6693], ["O", 0.0703, 0.6768, 0.7017], ["Mg", 0.0253, 0.2998, 0.7332], ["Mg", 0.0077, 0.833, 0.9413], ["O", 0.6782, 0.1718, 0.6901], ["O", 0.1705, 0.1579, 0.6887], ["O", 0.3311, 0.1736, 0.9606], ["O", 0.4629, 0.7154, 0.7488], ["Mg", 0.6301, 0.4218, 0.7261], ["O", 0.6336, 0.666, 0.6925], ["O", 0.3291, 0.1208, 0.7553], ["Mg", 0.1315, 0.6061, 0.7822], ["O", 0.0111, 0.0027, 0.96], ["O", 0.958, 0.7768, 0.8564], ["Mg", 0.1754, 0.1433, 0.7747], ["O", 0.0237, 0.661, 0.9088], ["O", 0.312, 0.9442, 0.8624], ["O", 0.2592, 0.3214, 0.7962], ["Mg", 0.3172, 0.1768, 0.7144], ["Mg", 0.6358, 0.7255, 0.7314], ["Mg", 0.4976, 0.8255, 0.9454], ["Mg", 0.3304, 0.3135, 0.6636], ["O", 0.3143, 0.4211, 0.856], ["P", 0.5854, 0.8186, 0.8833], ["Mg", 0.8486, 0.1719, 0.8901], ["O", 0.6522, 0.2944, 0.7503], ["P", 0.6122, 0.5458, 0.7895], ["Mg", 0.1745, 0.0076, 0.6648], ["O", 0.9471, 0.4997, 0.8014], ["Mg", 0.9555, 0.9949, 0.7178], ["O", 0.676, 0.3512, 0.6479], ["Mg", 0.1516, 0.643, 0.9407], ["O", 0.9861, 0.4885, 0.9611], ["O", 0.4643, 0.767, 0.9049], ["O", 0.1709, 0.0045, 0.905], ["O", 0.2414, 0.0918, 0.8358], ["O", 0.1658, 0.8327, 0.6456], ["O", 0.855, 0.1826, 0.6444], ["Mg", 0.4919, 0.3398, 0.9402], ["O", 0.6097, 0.548, 0.7561], ["P", 0.4408, 0.8292, 0.7626], ["O", 0.815, 0.3157, 0.9098], ["O", 0.8424, 0.0069, 0.6882], ["O", 0.4994, 0.9923, 0.6477], ["O", 0.7653, 0.6362, 0.8001], ["Mg", 0.6338, 0.3372, 0.8323], ["O", 0.8004, 0.4529, 0.8556], ["O", 0.4797, 0.499, 0.6456], ["O", 0.5015, 0.5127, 0.9591], ["O", 0.2564, 0.5793, 0.8079], ["Mg", 0.1223, 0.8241, 0.8832], ["O", 0.5436, 0.8457, 0.8529], ["O", 0.6685, 0.8278, 0.9588], ["Mg", 0.9988, 0.3266, 0.9429], ["O", 0.8651, 0.8336, 0.9144], ["Mg", 0.6964, 0.0266, 0.6663], ["O", 0.9994, 0.9858, 0.6447], ["Mg", 0.4412, 0.6987, 0.823], ["O", 0.0331, 0.3854, 0.6949], ["Mg", 0.6625, 0.3448, 0.8907], ["Mg", 0.167, 0.3983, 0.828], ["Mg", 0.8899, 0.7989, 0.7718], ["Mg", 0.6853, 0.6663, 0.9414], ["P", 0.8765, 0.0971, 0.8306], ["Mg", 0.3601, 0.3105, 0.8296], ["Mg", 0.3557, 0.1379, 0.8845], ["O", 0.2821, 0.784, 0.7595], ["Mg", 0.0081, 0.1557, 0.6656], ["Mg", 0.8303, 0.4999, 0.9417], ["O", 0.9567, 0.8193, 0.7007], ["O", 0.6708, 0.5106, 0.9103], ["Mg", 0.904, 0.6154, 0.8282], ["O", 0.3324, 0.3498, 0.9132], ["O", 0.035, 0.382, 0.8618], ["O", 0.1462, 0.4811, 0.9167], ["O", 0.502, 0.9986, 0.9584], ["Mg", 0.4742, 0.4674, 0.8829], ["O", 0.3278, 0.6627, 0.96], ["O", 0.7099, 0.9552, 0.8962], ["Mg", 0.6473, 0.5108, 0.6677], ["O", 0.1739, 0.3335, 0.6443], ["Mg", 0.5067, 0.197, 0.7788], ["O", 0.5112, 0.9706, 0.746], ["O", 0.8446, 0.6667, 0.9611], ["O", 0.159, 0.3238, 0.962], ["O", 0.0598, 0.15, 0.7443], ["O", 0.9785, 0.2293, 0.814], ["O", 0.3193, 0.9992, 0.6964], ["Mg", 0.3077, 0.4953, 0.7753], ["Mg", 0.8413, 0.3275, 0.6686], ["O", 0.8457, 0.2032, 0.754], ["O", 0.6908, 0.2323, 0.8085], ["Mg", 0.1459, 0.4776, 0.6611], ["Mg", 0.8854, 0.0557, 0.7704], ["O", 0.7725, 0.9928, 0.8089], ["O", 0.9973, 0.5043, 0.6445], ["O", 0.3088, 0.6592, 0.6771], ["O", 0.4303, 0.0557, 0.8147], ["Mg", 0.3133, 0.4873, 0.9421], ["Mg", 0.8029, 0.6818, 0.886], ["Mg", 0.8101, 0.8306, 0.6678], ["O", 0.4965, 0.3105, 0.8615], ["Mg", 0.8868, 0.3489, 0.8331], ["O", 0.6625, 0.3414, 0.9605], ["O", 0.3474, 0.162, 0.6445], ["O", 0.1555, 0.4891, 0.7508], ["Mg", 0.9944, 0.669, 0.6594], ["O", 0.4877, 0.3317, 0.6953], ["O", 0.0088, 0.9741, 0.7903], ["O", 0.6176, 0.6952, 0.8794]]}, "structure_after_r2scan": {"lattice_angstrom": [[9.567, 5.524, 0.0], [-9.567, 5.524, 0.0], [0.0, 0.0, 46.351]], "sites_fractional": [["Ga", 0.9955, 0.4966, 0.6047], ["Ga", 0.1679, 0.8364, 0.6054], ["Ga", 0.9996, 0.9964, 0.6058], ["Ga", 0.1655, 0.3289, 0.6048], ["Ga", 0.3334, 0.6674, 0.5969], ["Ga", 0.3369, 0.1659, 0.6053], ["Ga", 0.4991, 0.4997, 0.6061], ["Ga", 0.6664, 0.8345, 0.6063], ["Ga", 0.5003, 0.001, 0.6078], ["Ga", 0.6681, 0.3363, 0.6082], ["Ga", 0.8304, 0.6666, 0.6062], ["Ga", 0.8364, 0.1685, 0.6055], ["N", 0.1649, 0.6665, 0.5915], ["N", 0.3353, 0.9985, 0.5915], ["N", 0.1679, 0.1644, 0.5914], ["N", 0.3326, 0.499, 0.591], ["N", 0.5005, 0.8357, 0.5914], ["N", 0.5022, 0.3355, 0.5919], ["N", 0.6645, 0.6671, 0.592], ["N", 0.8332, 0.9993, 0.5917], ["N", 0.6665, 0.1678, 0.5929], ["N", 0.8319, 0.5007, 0.5917], ["N", 0.9993, 0.8299, 0.5914], ["N", 0.0024, 0.3348, 0.5908], ["Ga", 0.1641, 0.6668, 0.5486], ["Ga", 0.3341, 0.0001, 0.5497], ["Ga", 0.1667, 0.1656, 0.5496], ["Ga", 0.3335, 0.4976, 0.5485], ["Ga", 0.5029, 0.8367, 0.5488], ["Ga", 0.501, 0.3335, 0.55], ["Ga", 0.6668, 0.6668, 0.5499], ["Ga", 0.8338, 0.0002, 0.5498], ["Ga", 0.6666, 0.1675, 0.5505], ["Ga", 0.8319, 0.4998, 0.5498], ["Ga", 0.9994, 0.8328, 0.5496], ["Ga", 0.0, 0.3331, 0.5492], ["N", 0.0, 0.5, 0.5355], ["N", 0.1667, 0.8333, 0.5355], ["N", 0.0, 0.0, 0.5355], ["N", 0.1667, 0.3333, 0.5355], ["N", 0.3333, 0.6667, 0.5355], ["N", 0.3333, 0.1667, 0.5355], ["N", 0.5, 0.5, 0.5355], ["N", 0.6667, 0.8333, 0.5355], ["N", 0.5, 0.0, 0.5355], ["N", 0.6667, 0.3333, 0.5355], ["N", 0.8333, 0.6667, 0.5355], ["N", 0.8333, 0.1667, 0.5355], ["Ga", 0.0, 0.5, 0.4933], ["Ga", 0.1667, 0.8333, 0.4933], ["Ga", 0.0, 0.0, 0.4933], ["Ga", 0.1667, 0.3333, 0.4933], ["Ga", 0.3333, 0.6667, 0.4933], ["Ga", 0.3333, 0.1667, 0.4933], ["Ga", 0.5, 0.5, 0.4933], ["Ga", 0.6667, 0.8333, 0.4933], ["Ga", 0.5, 0.0, 0.4933], ["Ga", 0.6667, 0.3333, 0.4933], ["Ga", 0.8333, 0.6667, 0.4933], ["Ga", 0.8333, 0.1667, 0.4933], ["N", 0.1667, 0.6667, 0.4795], ["N", 0.3333, 1.0, 0.4795], ["N", 0.1667, 0.1667, 0.4795], ["N", 0.3333, 0.5, 0.4795], ["N", 0.5, 0.8333, 0.4795], ["N", 0.5, 0.3333, 0.4795], ["N", 0.6667, 0.6667, 0.4795], ["N", 0.8333, 1.0, 0.4795], ["N", 0.6667, 0.1667, 0.4795], ["N", 0.8333, 0.5, 0.4795], ["N", 0.0, 0.8333, 0.4795], ["N", 1.0, 0.3333, 0.4795], ["Ga", 0.1667, 0.6667, 0.4372], ["Ga", 0.3333, 1.0, 0.4372], ["Ga", 0.1667, 0.1667, 0.4372], ["Ga", 0.3333, 0.5, 0.4372], ["Ga", 0.5, 0.8333, 0.4372], ["Ga", 0.5, 0.3333, 0.4372], ["Ga", 0.6667, 0.6667, 0.4372], ["Ga", 0.8333, 1.0, 0.4372], ["Ga", 0.6667, 0.1667, 0.4372], ["Ga", 0.8333, 0.5, 0.4372], ["Ga", 0.0, 0.8333, 0.4372], ["Ga", 1.0, 0.3333, 0.4372], ["N", 0.0, 0.5, 0.4234], ["N", 0.1667, 0.8333, 0.4234], ["N", 0.0, 0.0, 0.4234], ["N", 0.1667, 0.3333, 0.4234], ["N", 0.3333, 0.6667, 0.4234], ["N", 0.3333, 0.1667, 0.4234], ["N", 0.5, 0.5, 0.4234], ["N", 0.6667, 0.8333, 0.4234], ["N", 0.5, 0.0, 0.4234], ["N", 0.6667, 0.3333, 0.4234], ["N", 0.8333, 0.6667, 0.4234], ["N", 0.8333, 0.1667, 0.4234], ["Ga", 0.0, 0.5, 0.3812], ["Ga", 0.1667, 0.8333, 0.3812], ["Ga", 0.0, 0.0, 0.3812], ["Ga", 0.1667, 0.3333, 0.3812], ["Ga", 0.3333, 0.6667, 0.3812], ["Ga", 0.3333, 0.1667, 0.3812], ["Ga", 0.5, 0.5, 0.3812], ["Ga", 0.6667, 0.8333, 0.3812], ["Ga", 0.5, 0.0, 0.3812], ["Ga", 0.6667, 0.3333, 0.3812], ["Ga", 0.8333, 0.6667, 0.3812], ["Ga", 0.8333, 0.1667, 0.3812], ["N", 0.1667, 0.6667, 0.3674], ["N", 0.3333, 1.0, 0.3674], ["N", 0.1667, 0.1667, 0.3674], ["N", 0.3333, 0.5, 0.3674], ["N", 0.5, 0.8333, 0.3674], ["N", 0.5, 0.3333, 0.3674], ["N", 0.6667, 0.6667, 0.3674], ["N", 0.8333, 1.0, 0.3674], ["N", 0.6667, 0.1667, 0.3674], ["N", 0.8333, 0.5, 0.3674], ["N", 0.0, 0.8333, 0.3674], ["N", 1.0, 0.3333, 0.3674], ["H", 0.3333, 1.0, 0.3454], ["H", 0.1667, 0.1667, 0.3454], ["H", 0.3333, 0.5, 0.3454], ["H", 0.5, 0.8333, 0.3454], ["H", 0.6667, 0.6667, 0.3454], ["H", 0.6667, 0.1667, 0.3454], ["H", 0.8333, 0.5, 0.3454], ["H", 0.0, 0.8333, 0.3454], ["H", 1.0, 0.3333, 0.3454], ["Ga", 0.9965, 0.4975, 0.001], ["Ga", 0.1695, 0.8339, 0.9987], ["Ga", 0.003, 0.0015, 1.0], ["Ga", 0.1646, 0.3307, 0.0016], ["Ga", 0.3308, 0.6647, 0.0004], ["Ga", 0.3324, 0.169, 0.0006], ["Ga", 0.5002, 0.5027, 0.9994], ["Ga", 0.6687, 0.8326, 0.9996], ["Ga", 0.5007, 0.0013, 0.9995], ["Ga", 0.6659, 0.3364, 0.0004], ["Ga", 0.8364, 0.667, 0.0008], ["Ga", 0.8308, 0.1639, 0.9987], ["N", 0.1654, 0.6665, 0.0137], ["N", 0.3345, 0.0009, 0.0133], ["N", 0.1665, 0.1659, 0.0149], ["N", 0.3331, 0.5001, 0.014], ["N", 0.5008, 0.8336, 0.013], ["N", 0.4993, 0.3359, 0.0139], ["N", 0.6683, 0.6673, 0.0137], ["N", 0.8338, 0.9996, 0.0133], ["N", 0.6664, 0.1675, 0.0132], ["N", 0.8323, 0.4999, 0.0148], ["N", 0.0039, 0.8347, 0.0136], ["N", 0.9961, 0.33, 0.014], ["Ga", 0.1665, 0.667, 0.0558], ["Ga", 0.3334, 0.9999, 0.0556], ["Ga", 0.1666, 0.1663, 0.0564], ["Ga", 0.3337, 0.5001, 0.056], ["Ga", 0.5003, 0.8336, 0.0556], ["Ga", 0.4999, 0.334, 0.0559], ["Ga", 0.6668, 0.6667, 0.0558], ["Ga", 0.8336, 0.0002, 0.0556], ["Ga", 0.6669, 0.1669, 0.0556], ["Ga", 0.8331, 0.5, 0.0563], ["Ga", 0.001, 0.8337, 0.0557], ["Ga", 0.999, 0.3325, 0.056], ["N", 0.0, 0.5, 0.0698], ["N", 0.1667, 0.8333, 0.0698], ["N", 0.0, 0.0, 0.0698], ["N", 0.1667, 0.3333, 0.0698], ["N", 0.3333, 0.6667, 0.0698], ["N", 0.3333, 0.1667, 0.0698], ["N", 0.5, 0.5, 0.0698], ["N", 0.6667, 0.8333, 0.0698], ["N", 0.5, 0.0, 0.0698], ["N", 0.6667, 0.3333, 0.0698], ["N", 0.8333, 0.6667, 0.0698], ["N", 0.8333, 0.1667, 0.0698], ["Ga", 0.0, 0.5, 0.1121], ["Ga", 0.1667, 0.8333, 0.1121], ["Ga", 0.0, 0.0, 0.1121], ["Ga", 0.1667, 0.3333, 0.1121], ["Ga", 0.3333, 0.6667, 0.1121], ["Ga", 0.3333, 0.1667, 0.1121], ["Ga", 0.5, 0.5, 0.1121], ["Ga", 0.6667, 0.8333, 0.1121], ["Ga", 0.5, 0.0, 0.1121], ["Ga", 0.6667, 0.3333, 0.1121], ["Ga", 0.8333, 0.6667, 0.1121], ["Ga", 0.8333, 0.1667, 0.1121], ["N", 0.1667, 0.6667, 0.1259], ["N", 0.3333, 1.0, 0.1259], ["N", 0.1667, 0.1667, 0.1259], ["N", 0.3333, 0.5, 0.1259], ["N", 0.5, 0.8333, 0.1259], ["N", 0.5, 0.3333, 0.1259], ["N", 0.6667, 0.6667, 0.1259], ["N", 0.8333, 1.0, 0.1259], ["N", 0.6667, 0.1667, 0.1259], ["N", 0.8333, 0.5, 0.1259], ["N", 0.0, 0.8333, 0.1259], ["N", 1.0, 0.3333, 0.1259], ["Ga", 0.1667, 0.6667, 0.1681], ["Ga", 0.3333, 1.0, 0.1681], ["Ga", 0.1667, 0.1667, 0.1681], ["Ga", 0.3333, 0.5, 0.1681], ["Ga", 0.5, 0.8333, 0.1681], ["Ga", 0.5, 0.3333, 0.1681], ["Ga", 0.6667, 0.6667, 0.1681], ["Ga", 0.8333, 1.0, 0.1681], ["Ga", 0.6667, 0.1667, 0.1681], ["Ga", 0.8333, 0.5, 0.1681], ["Ga", 0.0, 0.8333, 0.1681], ["Ga", 1.0, 0.3333, 0.1681], ["N", 0.0, 0.5, 0.1819], ["N", 0.1667, 0.8333, 0.1819], ["N", 0.0, 0.0, 0.1819], ["N", 0.1667, 0.3333, 0.1819], ["N", 0.3333, 0.6667, 0.1819], ["N", 0.3333, 0.1667, 0.1819], ["N", 0.5, 0.5, 0.1819], ["N", 0.6667, 0.8333, 0.1819], ["N", 0.5, 0.0, 0.1819], ["N", 0.6667, 0.3333, 0.1819], ["N", 0.8333, 0.6667, 0.1819], ["N", 0.8333, 0.1667, 0.1819], ["Ga", 0.0, 0.5, 0.2241], ["Ga", 0.1667, 0.8333, 0.2241], ["Ga", 0.0, 0.0, 0.2241], ["Ga", 0.1667, 0.3333, 0.2241], ["Ga", 0.3333, 0.6667, 0.2241], ["Ga", 0.3333, 0.1667, 0.2241], ["Ga", 0.5, 0.5, 0.2241], ["Ga", 0.6667, 0.8333, 0.2241], ["Ga", 0.5, 0.0, 0.2241], ["Ga", 0.6667, 0.3333, 0.2241], ["Ga", 0.8333, 0.6667, 0.2241], ["Ga", 0.8333, 0.1667, 0.2241], ["N", 0.1667, 0.6667, 0.2379], ["N", 0.3333, 1.0, 0.2379], ["N", 0.1667, 0.1667, 0.2379], ["N", 0.3333, 0.5, 0.2379], ["N", 0.5, 0.8333, 0.2379], ["N", 0.5, 0.3333, 0.2379], ["N", 0.6667, 0.6667, 0.2379], ["N", 0.8333, 1.0, 0.2379], ["N", 0.6667, 0.1667, 0.2379], ["N", 0.8333, 0.5, 0.2379], ["N", 0.0, 0.8333, 0.2379], ["N", 1.0, 0.3333, 0.2379], ["H", 0.3333, 1.0, 0.2599], ["H", 0.1667, 0.1667, 0.2599], ["H", 0.3333, 0.5, 0.2599], ["H", 0.5, 0.8333, 0.2599], ["H", 0.6667, 0.6667, 0.2599], ["H", 0.6667, 0.1667, 0.2599], ["H", 0.8333, 0.5, 0.2599], ["H", 0.0, 0.8333, 0.2599], ["H", 1.0, 0.3333, 0.2599], ["P", 0.2954, 0.9838, 0.8334], ["Mg", 0.4989, 0.6668, 0.6669], ["O", 0.9497, 0.0328, 0.8502], ["O", 0.6498, 0.8335, 0.6457], ["Mg", 0.1694, 0.1748, 0.9397], ["O", 0.5542, 0.3877, 0.801], ["Mg", 0.9922, 0.0002, 0.8912], ["Mg", 0.3175, 0.951, 0.7371], ["Mg", 0.5192, 0.1745, 0.6696], ["O", 0.8151, 0.5543, 0.7065], ["O", 0.5196, 0.5942, 0.8014], ["O", 0.5014, 0.1822, 0.9144], ["O", 0.825, 0.6662, 0.6463], ["O", 0.4877, 0.8531, 0.7946], ["Mg", 0.6872, 0.1481, 0.7303], ["P", 0.9519, 0.6882, 0.7155], ["Mg", 0.1748, 0.5738, 0.7137], ["O", 0.1799, 0.8369, 0.958], ["O", 0.0055, 0.1668, 0.9102], ["Mg", 0.3435, 0.0223, 0.942], ["Mg", 0.8388, 0.988, 0.94], ["O", 0.1815, 0.8609, 0.8171], ["O", 0.785, 0.1303, 0.8498], ["O", 0.9715, 0.7066, 0.748], ["Mg", 0.6078, 0.0207, 0.8205], ["Mg", 0.9961, 0.4826, 0.8913], ["Mg", 0.6601, 0.1824, 0.9409], ["Mg", 0.1745, 0.3613, 0.8891], ["Mg", 0.8182, 0.3327, 0.7753], ["O", 0.8216, 0.1543, 0.9582], ["O", 0.8091, 0.8735, 0.7476], ["Mg", 0.0363, 0.9319, 0.829], ["Mg", 0.3293, 0.8545, 0.6694], ["O", 0.0731, 0.6742, 0.7018], ["Mg", 0.032, 0.2972, 0.7334], ["Mg", 0.0077, 0.8351, 0.9414], ["O", 0.6795, 0.1695, 0.69], ["O", 0.1726, 0.1566, 0.6888], ["O", 0.3301, 0.1735, 0.9609], ["O", 0.4714, 0.7201, 0.749], ["Mg", 0.6332, 0.4197, 0.7263], ["O", 0.637, 0.6659, 0.6927], ["O", 0.3334, 0.1182, 0.7556], ["Mg", 0.1349, 0.6013, 0.7823], ["O", 0.0091, 0.0035, 0.9602], ["O", 0.956, 0.7677, 0.8562], ["Mg", 0.18, 0.1397, 0.7753], ["O", 0.0238, 0.6593, 0.9095], ["O", 0.313, 0.9431, 0.8644], ["O", 0.2609, 0.3169, 0.7969], ["Mg", 0.3182, 0.1752, 0.7149], ["Mg", 0.6405, 0.7246, 0.7318], ["Mg", 0.4973, 0.8274, 0.9457], ["Mg", 0.3322, 0.312, 0.6639], ["O", 0.3131, 0.4189, 0.8565], ["P", 0.5835, 0.8228, 0.8836], ["Mg", 0.8551, 0.1799, 0.8891], ["O", 0.6579, 0.2932, 0.7499], ["P", 0.6132, 0.541, 0.7898], ["Mg", 0.1762, 0.006, 0.6651], ["O", 0.9503, 0.4947, 0.8015], ["Mg", 0.9586, 0.9927, 0.7179], ["O", 0.6766, 0.35, 0.648], ["Mg", 0.1521, 0.6435, 0.9408], ["O", 0.9871, 0.4898, 0.9614], ["O", 0.4622, 0.7711, 0.9051], ["O", 0.169, 0.0034, 0.906], ["O", 0.2418, 0.0914, 0.8388], ["O", 0.1677, 0.8313, 0.6456], ["O", 0.8565, 0.1813, 0.6444], ["Mg", 0.4914, 0.3398, 0.9404], ["O", 0.6087, 0.5428, 0.7564], ["P", 0.4436, 0.8295, 0.7629], ["O", 0.8166, 0.3188, 0.9103], ["O", 0.844, 0.0053, 0.6886], ["O", 0.5002, 0.9911, 0.6476], ["O", 0.7669, 0.6325, 0.8], ["Mg", 0.6247, 0.3171, 0.8324], ["O", 0.7949, 0.4382, 0.8548], ["O", 0.482, 0.4979, 0.6459], ["O", 0.5014, 0.5133, 0.9592], ["O", 0.2576, 0.5749, 0.8084], ["Mg", 0.12, 0.8215, 0.8837], ["O", 0.5417, 0.8482, 0.853], ["O", 0.6681, 0.8287, 0.959], ["Mg", 0.9975, 0.327, 0.9429], ["O", 0.8649, 0.836, 0.9144], ["Mg", 0.6983, 0.0251, 0.6664], ["O", 0.0015, 0.9851, 0.6448], ["Mg", 0.442, 0.6965, 0.8234], ["O", 0.0361, 0.3839, 0.6952], ["Mg", 0.6633, 0.3476, 0.8906], ["Mg", 0.1661, 0.393, 0.8282], ["Mg", 0.893, 0.7972, 0.7723], ["Mg", 0.6849, 0.6674, 0.9414], ["P", 0.8764, 0.0901, 0.8306], ["Mg", 0.3617, 0.3095, 0.8304], ["Mg", 0.3538, 0.1401, 0.8852], ["O", 0.2842, 0.7802, 0.7591], ["Mg", 0.0096, 0.1538, 0.6658], ["Mg", 0.833, 0.5023, 0.9413], ["O", 0.962, 0.8184, 0.7002], ["O", 0.6708, 0.5139, 0.9098], ["Mg", 0.8963, 0.6028, 0.8283], ["O", 0.3318, 0.3484, 0.9135], ["O", 0.0288, 0.3718, 0.8627], ["O", 0.147, 0.4814, 0.9169], ["O", 0.5014, 0.0004, 0.9586], ["Mg", 0.4742, 0.4667, 0.8832], ["O", 0.328, 0.6635, 0.9603], ["O", 0.7078, 0.9588, 0.8966], ["Mg", 0.6495, 0.5099, 0.6681], ["O", 0.175, 0.3318, 0.6444], ["Mg", 0.5128, 0.1928, 0.7783], ["O", 0.5137, 0.973, 0.747], ["O", 0.8444, 0.6677, 0.9611], ["O", 0.1582, 0.3244, 0.9623], ["O", 0.0669, 0.1471, 0.7445], ["O", 0.9798, 0.2226, 0.8142], ["O", 0.3215, 0.9977, 0.6965], ["Mg", 0.3114, 0.4911, 0.7764], ["Mg", 0.8421, 0.3255, 0.6687], ["O", 0.8515, 0.2002, 0.7537], ["O", 0.6939, 0.2254, 0.8075], ["Mg", 0.147, 0.4759, 0.6613], ["Mg", 0.8908, 0.054, 0.7706], ["O", 0.7732, 0.9857, 0.8089], ["O", 0.9987, 0.5031, 0.6446], ["O", 0.3113, 0.6577, 0.677], ["O", 0.4381, 0.0665, 0.818], ["Mg", 0.3125, 0.4874, 0.9422], ["Mg", 0.7982, 0.6877, 0.8856], ["Mg", 0.8121, 0.829, 0.6681], ["O", 0.4972, 0.3113, 0.8621], ["Mg", 0.8845, 0.3405, 0.8326], ["O", 0.6638, 0.3442, 0.9606], ["O", 0.3484, 0.1607, 0.6445], ["O", 0.1623, 0.4861, 0.7509], ["Mg", 0.9963, 0.668, 0.6595], ["O", 0.4894, 0.3307, 0.6956], ["O", 0.0128, 0.9715, 0.7909], ["O", 0.6155, 0.6992, 0.8798]]}, "definitions": "The barrier for holes is the channel's valence edge less the insulator's, and that for electrons is the insulator's conduction edge less the channel's. By our own rule, the glass's valence edge passes over one filled level for every 20 anions, which in oxides usually puts it 0.2 to 0.7 eV under the highest, and with nitrogen can put it further. Its conduction edge passes over up to as many empty levels that are spread over fewer than ten atoms.", "run_times": ["r²SCAN and HSE06 on the channel's crystal (4 atoms): 11 s on 16 vCPUs (Intel Xeon).", "melt, quench and vibrations of the glass with PET-MAD, 6 runs (129 atoms): 1,423 to 2,950 s each on 4 vCPUs (AMD EPYC, Intel Xeon).", "r²SCAN relaxation of the glass in the DFT code, 6 runs (129 atoms): 160 to 413 s each on 16 vCPUs (Intel Xeon).", "levels of the glass in the DFT code, once with HSE06 and twice with dielectric-dependent PBE0, 6 runs (129 atoms): 601 to 779 s each on 16 vCPUs (Intel Xeon).", "melt and quench of the insulator on the channel with PET-MAD, 10 runs (310 atoms): 1,066 to 3,032 s each on 16 vCPUs (AMD EPYC, Intel Xeon).", "r²SCAN relaxation of the stack in the DFT code, 10 runs (400 atoms): 438 to 1,544 s each on 16 vCPUs (Intel Xeon)."]}